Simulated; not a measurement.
{"formula": "HfTi2NiPd3As4", "space_group": "Pm", "property": "band gap", "method": {"name": "HSE06, without phonons or spin–orbit coupling, but for the values that name the coupling", "program": "dft", "known_error": "In our tests HSE06 closed several narrow gaps, of up to 0.3 eV, and an optical one of 0.75 eV. A zero can also be false where the real crystal has a lower symmetry."}, "caution": "The crystal's structure or ground state is in some doubt; see the notes after the results.", "values": {"band_gap_eV": 0.0, "band_gap_with_spin_orbit_eV": 0.0}, "structure": {"cell": {"a": 6.408, "b": 3.819, "c": 7.434, "beta": 90.05}, "sites": [["Hf", "1a", 0, 0, 0], ["Ti", "1b", 0.0786, 0.5, 0.6195], ["Ti", "1b", 0.5673, 0.5, 0.4885], ["Ni", "1b", 0.1683, 0.5, 0.2531], ["Pd", "1a", 0.3796, 0, 0.7382], ["Pd", "1a", 0.9145, 0, 0.3695], ["Pd", "1b", 0.6758, 0.5, 0.8728], ["As", "1a", 0.3096, 0, 0.4027], ["As", "1a", 0.7918, 0, 0.678], ["As", "1b", 0.2828, 0.5, 0.9449], ["As", "1b", 0.7606, 0.5, 0.1943]], "relaxed_in": "r²SCAN", "starting_structure": "a calculated one from the Open Quantum Materials Database"}, "ground_state": {"method": "r²SCAN", "program": "dft", "energy_above_hull_meV_per_atom": 32, "band_gap_eV": 0.0, "band_gap_with_spin_orbit_eV": 0.0, "magnetic_order": "none"}, "notes_on_the_results": {"notes": ["The valence and conduction bands overlap, by at least 0.20 eV.", "When HSE06 is made self-consistent with spin–orbit coupling, any gap is still under 0.05 eV.", "The remaining notes are on the crystal's structure and ground state.", "The ground state's bands, in r²SCAN, touch or overlap only slightly, and that functional can close a real gap."]}, "run_times": {"this_property": ["HSE06 single point with band energies (11 atoms, 105 k-points, bands at 16 k-points): 47 s on 16 vCPUs (AMD EPYC).", "HSE06+SOC single point with band energies (11 atoms, 105 k-points, bands at 3 k-points): 4.5 min on 32 vCPUs (AMD EPYC).", "Together these used 2.6 vCPU-hours."]}}